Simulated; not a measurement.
{"formula": "C6H6BrNO2", "space_group": "P2_1/c", "property": "spin–orbit splittings at the band edges", "method": {"name": "r²SCAN with spin–orbit coupling", "program": "dft", "known_error": "In our tests on 11 semiconductors with no atom heavier than tellurium, r²SCAN's split-off energies were typically 5% under the measured ones (in Carrier and Wei, arXiv:cond-mat/0403409), while its gaps are usually too narrow, and its spin splittings have had only one test against measurement (Sakano et al., arXiv:1205.3005)."}, "notes": ["The bands, and so the gap, were made self-consistent with spin–orbit coupling, with no atom moved.", "The crystal has an inversion, which with time reversal keeps every level twofold, so no band's spins are split.", "The remaining notes are on the crystal's structure and ground state.", "In a crystal of molecules, the gap in r²SCAN+rVV10 was typically 35 to 45% narrower than by G₀W₀ in our tests."], "structure": {"cell": {"a": 6.978, "b": 7.263, "c": 14.785, "beta": 115.06}, "sites": [["C", "4e", 0.2129, 0.098, 0.0749], ["C", "4e", 0.2234, 0.0887, 0.5085], ["C", "4e", 0.2325, 0.5234, 0.9353], ["C", "4e", 0.2365, 0.2211, 0.9991], ["C", "4e", 0.2622, 0.1488, 0.9179], ["C", "4e", 0.2711, 0.233, 0.3467], ["H", "4e", 0.2081, 0.0303, 0.5726], ["H", "4e", 0.2196, 0.6719, 0.9351], ["H", "4e", 0.2618, 0.5389, 0.8043], ["H", "4e", 0.2699, 0.6467, 0.6275], ["H", "4e", 0.272, 0.0024, 0.9076], ["H", "4e", 0.2891, 0.2216, 0.7811], ["O", "4e", 0.1377, 0.1513, 0.1307], ["O", "4e", 0.274, 0.5727, 0.5705], ["N", "4e", 0.2559, 0.0516, 0.3576], ["Br", "4e", 0.2966, 0.681, 0.2451]], "relaxed_in": "r²SCAN+rVV10", "starting_structure": "a measured one from the Crystallography Open Database"}, "values": {"r²SCAN_gap_without_the_coupling_eV": 2.48, "r²SCAN_gap_with_the_coupling_eV": 2.39, "valence_top_at": "Γ", "conduction_bottom_at": "Γ", "valence_spin_splitting_meV": 0, "valence_spin_splitting_coefficient_α_eV_Å": 0, "conduction_spin_splitting_meV": 0, "conduction_spin_splitting_coefficient_α_eV_Å": 0}, "ground_state": {"method": "r²SCAN+rVV10", "program": "dft", "energy_above_hull_meV_per_atom": 195, "magnetic_order": "none"}, "notes_on_the_results": {"notes": ["Without the coupling, neither edge is a threefold level that lies clear of the other bands, so no split-off energy is given.", "The remaining notes are on the crystal's structure and ground state.", "Its volume ends 6% smaller than in the measured structure from which it began. The calculation leaves out thermal and zero-point expansion."]}, "run_times": {"this_property": ["r²SCAN single point, 2 runs (64 atoms): 12 s (18 k-points) and 12 s (75 k-points) on 16 vCPUs.", "r²SCAN single point with band energies, 2 runs (64 atoms, 18 k-points): 12 s (bands at 15 k-points) and 31 s (bands at 66 k-points) on 16 vCPUs (Intel Xeon).", "r²SCAN+SOC single point with band energies (64 atoms, 18 k-points, with a search for the band edges over many further k-points): 25 s on 16 vCPUs (Intel Xeon).", "Together these used 25 vCPU-minutes."]}}